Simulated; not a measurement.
{"material": "amorphous SiO₂/largely crystalline HfO₂ with an oxide layer of 75% Dy and 25% Ce", "family": "dipole layers between amorphous silica and largely crystalline hafnia", "design": {"dopant": "Ce", "codopant": "Dy", "share": 75}, "added_cations_1e14_per_cm2": {"Ce": 1.81, "Dy": 5.44}, "method": "Learned potentials made this structure. NEP89 quenched the two films, and PET-MAD relaxed them, and then, with every mass set to 25 u, melted the middle of the stack at 5000 K, held it at 3200 K for 4.5 ps, cooled it to 1400 K in 9 ps and then to 100 K, and relaxed it. r²SCAN in our DFT code at 500 eV (PAW, Γ point, dipole correction) then relaxed it for up to 12 steps, towards 0.12 eV/Å. Atoms tagged 0 stayed where the potentials put them, and those tagged 2 moved as one body. The undoped stacks' and crystalline oxides' values were calculated beforehand in our DFT code, with the same PAW files. A threshold shift is the vacuum step of a blank, which is the same stack with a layer of HfO₂, less this stack's. The learned potential is poor for open 4f shells, so it melted Y in place of Dy, and only the DFT relaxation tells the two apart. There Dy is trivalent, with its 4f electrons held in the core, so their levels are left out of the gap.", "check_against_measurements": "This method missed its check: for six elements, differences between mean shifts were 0.32 V off, where 0.25 was allowed and predicting no change gives 0.44. That supports a large change's direction, and not its size. The other quantities are unchecked. No measured shift was compared for Ce. Measured with Dy alone, in other stacks: about −0.25 V from a 1 nm cap, of which an unknown share reached the interface (Van Elshocht et al., Journal of Vacuum Science and Technology B 27, 209, 2009).", "limits": "There is no silicon channel, gate metal or fixed charge, and the layer was put at the interface by hand. The potentials have no explicit long-range electrostatics. PET-MAD's energies favour large dipoles more than r²SCAN's do, so it probably exaggerates differences between layers. The slab's free faces can set its gap. The melt's height is fixed by an assumed volume for each oxide, which the added thickness mostly repeats.", "note": "This is one small glass. Its step scatters from glass to glass by 0.6 to 1.2 V, depending on the layer, so only the mean of many is a prediction. A state's shares are as our DFT code divides it among the atoms, and another division would give other shares.", "caution": "Some of these results are doubtful; see the notes after them.", "zero_of_the_shifts": "The blank only adds HfO₂ to HfO₂, which should shift nothing, yet its vacuum step lies 0.26 ± 0.05 V from that of the stack with no layer, for an unknown cause. So the zero of these shifts is unsure by about that much, and those from the blank were mostly more negative than the measured ones.", "threshold_shift_of_all_cells_V": {"mean": -0.515, "standard_error": 0.065, "cells": 123, "mean_from_the_stack_with_no_layer": -0.246}, "r2SCAN": {"vacuum_step_hafnia_less_silica_eV": -1.425, "slab_gap_eV": 1.341, "highest_filled_state_shares": {"Si": 0.0, "O": 0.95, "Hf": 0.03, "Dy": 0.02, "Ce": 0.01}, "lowest_empty_state_shares": {"Si": 0.0, "O": 0.04, "Hf": 0.0, "Dy": 0.0, "Ce": 0.95}, "threshold_shift_V": 0.573, "largest_force_left_eV_per_angstrom": 0.575, "dopants": {"Ce": {"effective_coordination_number": 4.67, "oxygen_bond_angstrom": 2.218, "share_of_its_oxygens_on_Si": 0.44, "share_of_its_oxygens_on_Hf": 0.22}, "Dy": {"effective_coordination_number": 5.72, "oxygen_bond_angstrom": 2.283, "share_of_its_oxygens_on_Si": 0.38, "share_of_its_oxygens_on_Hf": 0.69}}, "Si_O_Si_bridges": 43, "oxygens_on_one_Si": 11, "O_O_bonds": 0}, "structure_from_the_learned_potentials": {"cell_angstrom": [10.5, 10.5, 29.0], "elements": "Si O Si O O O O O O Si O O O O Si Si O Si O Si O O O O Si O Si Si O O Si O O Si Si Si O O O Si O Si O O O Si Si Si Si O O O O O O O O O O O Si Si O O Si O O Si O O O O O O O Hf Hf O O Hf O O O Hf O O Hf O Hf O O Hf O Hf O O Hf Hf O O Hf O O Hf O O O O Hf Hf Hf O O O O O Hf O Hf O O O O O O O O Hf Hf O O O Hf Hf Hf O O O O O O Hf Hf O Dy O O O Dy Dy O O O Dy O O O Ce O O O O Ce Dy Dy", "tags": "000101000011010100011110011110011111011001010010000110010001110111100011112121111121212121212111112212112121222211122122222112111221221212221222111111111111111111111", "positions_angstrom": [[9.522, 5.212, 6.296], [1.116, 10.161, 7.507], [8.882, 2.516, 6.29], [1.86, 9.888, 11.555], [2.77, 6.05, 5.464], [8.486, 3.37, 12.677], [8.828, 3.955, 5.513], [6.67, 3.954, 8.862], [2.35, 8.626, 5.582], [1.227, 9.735, 5.917], [10.246, 7.782, 15.222], [8.979, 6.48, 13.191], [7.623, 1.512, 6.022], [4.626, 8.27, 9.962], [9.323, 7.994, 6.236], [3.405, 4.432, 9.028], [2.025, 3.406, 5.202], [4.542, 7.228, 8.747], [2.175, 1.933, 7.252], [2.864, 0.454, 10.9], [8.854, 1.618, 10.423], [0.806, 1.865, 9.402], [2.448, 1.973, 11.398], [5.944, 7.46, 7.928], [6.15, 8.318, 6.548], [4.324, 0.39, 11.483], [9.962, 7.682, 13.624], [10.041, 8.139, 9.369], [2.87, 0.329, 9.299], [8.635, 5.38, 7.664], [1.447, 2.0, 5.795], [7.315, 10.119, 10.701], [6.16, 1.878, 10.723], [6.007, 0.344, 11.627], [9.071, 3.036, 11.216], [1.395, 2.873, 10.54], [1.71, 0.561, 5.074], [4.281, 3.132, 9.38], [5.731, 9.129, 12.159], [3.375, 7.465, 6.032], [9.518, 6.581, 5.454], [5.714, 6.678, 16.291], [7.717, 8.217, 6.128], [4.239, 5.765, 9.384], [3.365, 7.484, 7.658], [2.111, 4.739, 6.178], [1.725, 8.257, 11.51], [8.258, 4.146, 8.639], [6.875, 0.624, 7.189], [3.033, 4.495, 7.473], [9.944, 7.774, 7.742], [4.988, 5.198, 16.154], [0.207, 3.222, 11.592], [5.924, 9.937, 6.641], [8.842, 2.826, 7.887], [9.824, 9.758, 9.704], [4.935, 7.755, 5.577], [0.576, 4.932, 6.676], [10.242, 9.147, 5.548], [1.044, 7.851, 10.065], [8.497, 0.184, 9.679], [5.812, 2.626, 9.343], [5.98, 1.523, 8.181], [8.879, 7.408, 10.175], [4.79, 7.895, 11.562], [8.878, 4.222, 10.125], [0.775, 7.778, 12.708], [1.67, 0.915, 8.404], [10.326, 1.927, 5.918], [8.086, 10.448, 8.034], [2.06, 4.215, 9.944], [3.205, 7.7, 11.945], [8.321, 9.35, 16.527], [5.243, 3.83, 13.672], [1.427, 4.616, 23.921], [1.448, 8.881, 17.254], [8.432, 6.061, 22.391], [10.22, 8.711, 18.26], [9.212, 4.541, 15.57], [9.893, 7.321, 19.772], [6.974, 6.58, 15.24], [1.871, 6.913, 17.011], [6.675, 2.226, 21.915], [10.35, 2.248, 19.634], [1.42, 2.173, 23.859], [5.012, 6.126, 20.373], [3.176, 3.468, 23.498], [6.98, 3.324, 16.108], [6.677, 3.475, 23.502], [1.506, 0.921, 20.213], [4.93, 9.867, 23.918], [3.237, 0.227, 19.308], [10.174, 7.468, 21.9], [3.275, 7.209, 19.802], [8.555, 0.917, 20.275], [2.232, 8.836, 19.207], [9.438, 10.152, 15.134], [1.26, 4.968, 18.216], [6.68, 10.195, 22.105], [8.433, 9.873, 23.916], [6.838, 2.141, 19.711], [3.18, 4.939, 22.106], [9.089, 9.1, 13.377], [8.53, 10.216, 18.399], [10.177, 10.194, 22.094], [8.552, 3.172, 18.996], [3.175, 2.218, 21.91], [9.982, 6.021, 18.194], [4.93, 0.81, 22.396], [10.18, 8.722, 23.484], [1.428, 0.807, 22.383], [10.169, 2.222, 21.904], [1.248, 3.729, 19.838], [1.82, 5.504, 14.205], [8.294, 6.25, 20.304], [8.428, 2.18, 23.867], [4.93, 6.058, 22.394], [4.943, 1.022, 20.257], [3.181, 8.721, 23.488], [6.69, 7.474, 21.909], [3.184, 7.467, 21.905], [3.182, 10.191, 22.097], [4.924, 4.619, 23.926], [2.536, 4.229, 16.658], [2.782, 10.381, 17.38], [1.43, 7.425, 23.853], [4.834, 8.582, 19.523], [8.824, 2.866, 16.871], [6.482, 7.426, 19.734], [8.44, 7.43, 23.866], [6.679, 4.946, 22.112], [5.584, 3.52, 19.101], [8.428, 0.814, 22.389], [1.429, 6.053, 22.387], [3.002, 5.911, 15.677], [4.923, 2.176, 23.872], [7.086, 1.1, 18.02], [4.935, 7.426, 23.864], [8.429, 4.624, 23.923], [10.179, 4.94, 22.102], [8.097, 8.678, 19.616], [6.685, 8.723, 23.494], [10.175, 3.47, 23.494], [1.431, 9.867, 23.908], [1.893, 1.783, 16.421], [4.074, 1.794, 15.583], [0.288, 3.271, 17.496], [10.013, 1.006, 18.035], [3.554, 3.536, 20.043], [0.355, 3.988, 13.94], [5.796, 6.679, 11.858], [4.412, 7.535, 15.906], [6.558, 6.908, 17.702], [8.792, 6.834, 16.519], [3.262, 2.125, 18.389], [3.166, 5.417, 18.868], [9.226, 1.597, 15.365], [4.17, 2.039, 13.566], [0.783, 10.189, 15.799], [1.266, 6.476, 20.214], [6.096, 1.018, 13.114], [1.761, 2.455, 14.324], [7.159, 4.456, 14.21], [7.665, 7.844, 11.843], [4.933, 3.203, 17.02]]}, "structure_after_r2SCAN": {"cell_angstrom": [10.5, 10.5, 29.0], "elements": "Si O Si O O O O O O Si O O O O Si Si O Si O Si O O O O Si O Si Si O O Si O O Si Si Si O O O Si O Si O O O Si Si Si Si O O O O O O O O O O O Si Si O O Si O O Si O O O O O O O Hf Hf O O Hf O O O Hf O O Hf O Hf O O Hf O Hf O O Hf Hf O O Hf O O Hf O O O O Hf Hf Hf O O O O O Hf O Hf O O O O O O O O Hf Hf O O O Hf Hf Hf O O O O O O Hf Hf O Dy O O O Dy Dy O O O Dy O O O Ce O O O O Ce Dy Dy", "tags": "000101000011010100011110011110011111011001010010000110010001110111100011112121111121212121212111112212112121222211122122222112111221221212221222111111111111111111111", "positions_angstrom": [[9.522, 5.212, 6.296], [1.116, 10.161, 7.507], [8.882, 2.516, 6.29], [1.945, 9.775, 11.535], [2.77, 6.05, 5.464], [8.446, 3.116, 12.585], [8.828, 3.955, 5.513], [6.67, 3.954, 8.862], [2.35, 8.626, 5.582], [1.227, 9.735, 5.917], [10.483, 7.208, 15.191], [8.968, 6.3, 13.351], [7.623, 1.512, 6.022], [4.618, 8.322, 9.926], [9.323, 7.994, 6.236], [3.399, 4.427, 9.031], [2.025, 3.406, 5.202], [4.542, 7.228, 8.747], [2.175, 1.933, 7.252], [2.919, 0.331, 10.804], [8.881, 1.561, 10.318], [0.805, 1.84, 9.393], [2.471, 1.848, 11.321], [5.944, 7.46, 7.928], [6.15, 8.318, 6.548], [4.38, 0.295, 11.391], [10.16, 7.354, 13.592], [10.073, 8.076, 9.372], [2.895, 0.273, 9.22], [8.635, 5.38, 7.664], [1.447, 2.0, 5.795], [7.325, 10.112, 10.713], [6.187, 1.899, 10.72], [6.054, 0.361, 11.629], [9.102, 2.937, 11.138], [1.415, 2.816, 10.544], [1.71, 0.561, 5.074], [4.284, 3.127, 9.361], [5.802, 9.086, 12.203], [3.375, 7.465, 6.032], [9.518, 6.581, 5.454], [5.535, 5.977, 15.985], [7.717, 8.217, 6.128], [4.212, 5.773, 9.39], [3.365, 7.484, 7.658], [2.111, 4.739, 6.178], [1.819, 8.125, 11.455], [8.258, 4.146, 8.639], [6.875, 0.624, 7.189], [3.033, 4.495, 7.473], [9.944, 7.774, 7.742], [4.885, 4.542, 16.369], [0.209, 3.07, 11.591], [5.924, 9.937, 6.641], [8.842, 2.826, 7.887], [9.814, 9.679, 9.714], [4.935, 7.755, 5.577], [0.576, 4.932, 6.676], [10.242, 9.147, 5.548], [1.109, 7.805, 10.006], [8.501, 0.117, 9.659], [5.816, 2.626, 9.337], [5.98, 1.523, 8.181], [8.97, 7.295, 10.217], [4.872, 7.89, 11.505], [8.909, 4.183, 10.119], [0.923, 7.474, 12.623], [1.67, 0.915, 8.404], [10.326, 1.927, 5.918], [8.086, 10.448, 8.034], [2.068, 4.17, 9.969], [3.304, 7.619, 11.901], [8.126, 8.74, 16.093], [4.514, 3.472, 13.994], [1.142, 3.732, 23.561], [1.16, 8.011, 16.887], [8.148, 5.176, 22.03], [9.96, 8.075, 17.984], [8.644, 3.974, 15.343], [9.606, 6.529, 19.364], [6.642, 5.723, 14.803], [1.906, 6.053, 16.873], [6.391, 1.341, 21.555], [10.019, 1.269, 19.415], [1.136, 1.288, 23.498], [4.76, 5.383, 19.993], [2.891, 2.584, 23.137], [6.678, 2.416, 15.95], [6.392, 2.591, 23.141], [1.19, 0.045, 19.854], [4.646, 8.982, 23.557], [3.051, -0.828, 18.965], [9.889, 6.584, 21.54], [2.957, 6.304, 19.394], [8.291, 0.064, 19.919], [1.863, 7.948, 18.935], [9.298, 9.855, 14.965], [1.003, 4.221, 17.781], [6.396, 9.311, 21.744], [8.148, 8.988, 23.555], [6.496, 1.254, 19.408], [2.896, 4.055, 21.745], [9.317, 8.79, 13.293], [8.217, 9.396, 18.022], [9.892, 9.31, 21.734], [8.29, 2.379, 18.699], [2.89, 1.334, 21.549], [9.763, 5.375, 17.678], [4.646, -0.075, 22.035], [9.896, 7.837, 23.123], [1.143, -0.078, 22.022], [9.884, 1.338, 21.543], [0.826, 2.756, 19.199], [1.471, 4.755, 14.152], [8.014, 5.452, 19.899], [8.144, 1.296, 23.507], [4.646, 5.173, 22.034], [4.692, 0.105, 19.944], [2.897, 7.836, 23.127], [6.406, 6.589, 21.548], [2.899, 6.582, 21.545], [2.898, 9.307, 21.737], [4.64, 3.734, 23.565], [2.51, 3.353, 16.395], [2.598, 9.397, 17.058], [1.145, 6.54, 23.493], [4.472, 7.803, 19.109], [8.606, 2.288, 16.652], [6.211, 6.658, 19.35], [8.155, 6.545, 23.506], [6.395, 4.061, 21.752], [5.246, 2.657, 18.926], [8.143, -0.071, 22.029], [1.145, 5.168, 22.026], [2.945, 5.043, 15.373], [4.638, 1.291, 23.511], [6.665, 0.159, 17.786], [4.651, 6.541, 23.504], [8.145, 3.739, 23.562], [9.894, 4.055, 21.741], [7.811, 7.918, 19.313], [6.401, 7.838, 23.133], [9.891, 2.585, 23.133], [1.146, 8.982, 23.548], [1.712, 0.986, 16.273], [3.822, 0.93, 15.438], [0.079, 2.816, 16.538], [9.605, 0.428, 17.55], [3.146, 2.543, 19.702], [0.0, 3.21, 14.087], [5.854, 6.637, 11.63], [4.215, 6.716, 15.421], [6.48, 6.438, 17.272], [8.557, 6.154, 15.858], [3.044, 1.143, 18.101], [2.853, 4.426, 18.68], [9.014, 1.282, 14.883], [3.665, 1.561, 13.536], [0.593, 9.649, 15.622], [0.933, 5.559, 19.819], [6.085, 1.123, 13.095], [1.596, 1.666, 14.126], [6.747, 3.446, 14.058], [7.737, 7.627, 11.892], [4.632, 2.446, 16.842]]}, "notes_on_the_results": {"known_limit": "Where our DFT code holds a lanthanide's 4f shell in the core, it uses pslibrary's PAW files with an added f projector. That projector was set by agreement with VASP, so a repeat in VASP isn't wholly independent. "}, "run_times": ["melt and quench of 2 cells with the learned potential PET-MAD, 64 runs (165 atoms): 2,135 to 6,013 s each on 4 vCPUs (AMD EPYC, Intel Xeon).", "r²SCAN relaxation in our DFT code, 128 runs (165 atoms): 300 to 4,334 s each on 16 vCPUs (AMD EPYC, Intel Xeon).", "HSE06 single point in our DFT code, 4 runs (165 atoms): 596 to 1,143 s each on 16 vCPUs (AMD EPYC, Intel Xeon)."]}